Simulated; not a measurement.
{"formula": "Ba2CuGa4Ge3", "space_group": "P-4m2", "property": "orbital make-up of the electronic states", "method": {"name": "r²SCAN, with Löwdin's projections of the states", "program": "our DFT code", "known_error": "In our tests on 61 crystals, our DFT code and VASP agreed within 0.05 eV on a centre and 1 point on a share nine times in ten, but another choice of orbitals often changes a share by 10 to 60% of itself, and typically moves a centre by 0.1 eV, or by 0.3 for an early metal's d and 0.7 for a metal's p."}, "notes": ["Our DFT code projects the states on free atoms' orbitals, made orthogonal by Löwdin's method, and our own script averages over energy, so counts and shares are approximate.", "A shell's centre is the mean energy of the middle 80% of its filled states, over all its element's atoms, and its marks are the means around their 10% and 90% points. Its count includes its share of the bonds, so a formally empty shell has one too.", "Energies are from the Fermi level, and states are counted down to −12 eV, or −17 for Ba 5p, Ga 4s, Ga 4p, Ge 4s and Ge 4p. A shell may have gaps between its marks, so its centre is a mean and needn't be a level. Weight in a distant band can pull a mark far out, and the centre too.", "Densities of states are of both spins, and are converged to about 5%, except beside narrow peaks and in dips. Those at the Fermi level are averaged over about 0.1 eV, so beside a steep edge they take in its tail.", "The rest of the states lies in shells that aren't named, such as most elements' outer s, or in no orbital, as between the atoms. Most metals' empty p shells aren't projected on, so their neighbours' counts and shares take in part of that weight.", "The empty d shell of Ba is projected on for the shares, and not for the counts.", "The d shell of Ba is wide enough to take in part of the neighbours' states, so its weight at the Fermi level can be too high.", "These states are calculated without spin–orbit coupling, which would split Ba 5p."], "values": {"filled_shells": {"Ba 5p": {"electrons_per_atom": 5.9, "centre_eV": -13.87, "lower_mark_eV": -14.1, "upper_mark_eV": -12.6}, "Cu 3d": {"electrons_per_atom": 9.8, "centre_eV": -2.91, "lower_mark_eV": -3.4, "upper_mark_eV": -2.3}, "Ga 4s": {"electrons_per_atom": 1.3, "centre_eV": -6.35, "lower_mark_eV": -10.3, "upper_mark_eV": -1.6}, "Ga 4p": {"electrons_per_atom": 2.2, "centre_eV": -3.72, "lower_mark_eV": -10.4, "upper_mark_eV": -0.6}, "Ge 4s": {"electrons_per_atom": 1.4, "centre_eV": -8.73, "lower_mark_eV": -11.0, "upper_mark_eV": -3.6}, "Ge 4p": {"electrons_per_atom": 3.0, "centre_eV": -3.48, "lower_mark_eV": -7.7, "upper_mark_eV": -1.1}}, "states_at_the_fermi_level_per_eV_per_atom": 0.35, "mean_states_per_eV_per_atom_in_ranges_from_the_fermi_level": {"−1.5 to 0 eV": 0.33, "−0.3 to 0 eV": 0.32, "0 to 0.3 eV": 0.28, "0 to 1.5 eV": 0.4}, "shares_at_the_fermi_level_percent": {"Ga 4p": 31, "Ba 5d": 21, "Ge 4p": 19, "Ga 4s": 13, "Ge 4s": 6, "Cu 3d": 3, "the rest": 7}, "states_at_the_fermi_level_per_eV_per_atom_of_its_element": {"Ba 5d": 0.36, "Cu 3d": 0.1, "Ga 4s": 0.12, "Ga 4p": 0.27, "Ge 4s": 0.066, "Ge 4p": 0.22}}, "structure": {"cell": {"a": 4.62, "c": 10.382}, "sites": [["Ba", "2g", 0, 0.5, 0.2445], ["Cu", "1a", 0, 0, 0], ["Ga", "1c", 0.5, 0.5, 0.5], ["Ga", "1d", 0, 0, 0.5], ["Ga", "2g", 0, 0.5, 0.8829], ["Ge", "1b", 0.5, 0.5, 0], ["Ge", "2g", 0, 0.5, 0.6279]], "relaxed_in": "r²SCAN", "starting_structure": "a calculated one from the Alexandria database"}, "ground_state": {"method": "r²SCAN", "program": "our DFT code", "energy_above_hull_meV_per_atom": 95, "magnetic_order": "none"}, "notes_on_the_results": {"notes": ["Within 1.5 eV of the Fermi level the density of states, per eV and atom and averaged over about 0.1 eV, is highest (0.58) at −0.60 eV. It stays above half of that from −0.78 to −0.43 eV. Within 1.5 eV of the Fermi level it is lowest (0.18) at −0.30 eV."]}, "run_times": {"this_property": ["Our DFT code, r²SCAN single point with density of states, 2 runs (10 atoms, 256 k-points, 1,372-point k-mesh for the density of states): 41 to 43 s each on 16 vCPUs (AMD EPYC).", "Of these, the runs added for the analysis of the shells (methods run: r²SCAN) used 11 vCPU-minutes.", "Of these, the runs added for the analysis of the Fermi level (methods run: r²SCAN) used 11 vCPU-minutes.", "A calculation may also rest on runs that weren't added for it."]}}